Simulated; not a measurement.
{"formula": "In2GaTiBr6", "space_group": "P-1", "property": "magnetic ground state among collinear orders", "method": {"name": "r²SCAN+U+rVV10 (U = 1.4 eV on Ti)", "program": "dft", "known_error": "On oxides and halides with a U in our tests, it told rightly whether a magnet has a net moment or is an antiferromagnet in 158 of 184, missed measured ordered moments by 0.3 μB on average, and gave an order to 10 of 11 that really have none. Its competing phases and elements may have used any of our builds. Put on one zero, their energies agreed within 0.13 meV per atom in nine of ten, but about one magnetic run in fifty ended in another state."}, "notes": ["The moments are spins alone, and a site's is that within a sphere whose radius is about 0.4 of its atom's shortest bond.", "In our tests on five chlorides and bromides, the gap in r²SCAN with a U was up to 1.5 eV too narrow.", "A U can give moments to a compound with one d electron that really has none, as it does the metal SrVO₃, and VO₂, whose ions really pair.", "With a U, an order of the d orbitals can distort a crystal far more than it really does."], "caution": "Some of these results are doubtful; see the notes after them.", "values": {"magnetic_order": "ferromagnetic", "kind_of_order_is_decided_in_this_method": false, "net_moment_μB_per_formula_unit": 1.0, "magnetisation_T": 0.037, "site_moments_μB": {"Ti": 0.88}, "list_of_orders": [{"order": "spins opposed in half of the Ti–Ti pairs at 7.25 Å and none at 7.32 Å", "energy_meV_per_magnetic_atom": -0.2}, {"order": "spins opposed in all of the Ti–Ti pairs at 7.25 Å and none at 7.32 Å", "energy_meV_per_magnetic_atom": 0.0}, {"order": "parallel spins", "energy_meV_per_magnetic_atom": 0}, {"order": "spins opposed in none of the Ti–Ti pairs at 7.25 Å and all at 7.32 Å", "energy_meV_per_magnetic_atom": 0.1}]}, "structure": {"cell": {"a": 7.254, "b": 7.255, "c": 7.324, "alpha": 66.93, "beta": 66.82, "gamma": 67.29}, "sites": [["In", "2i", 0.2512, 0.2705, 0.255], ["Ga", "1a", 0, 0, 0], ["Ti", "1h", 0.5, 0.5, 0.5], ["Br", "2i", 0.1774, 0.6947, 0.3553], ["Br", "2i", 0.2962, 0.6434, 0.8206], ["Br", "2i", 0.3608, 0.179, 0.6962]], "relaxed_in": "r²SCAN+U+rVV10 (U = 1.4 eV on Ti)", "starting_structure": "a calculated one from the Alexandria database"}, "ground_state": {"method": "r²SCAN+U+rVV10", "program": "dft", "energy_above_hull_meV_per_atom": 67}, "notes_on_the_results": {"notes": ["By their coarse meshes of k-points, the list's energies can be several meV off.", "The crystal's relaxation moved far from the starting structure.", "The crystal's relaxation began in space group R3 with 10 atoms in the primitive cell, and didn't keep that symmetry.", "The magnetic order is undecided, since the lowest states are too close to rank with confidence. One of them has opposed spins and no net moment, and the values are for another. The spins lie 7.3 Å or more apart and hardly couple, so they would be paramagnetic at all but the lowest temperatures.", "No state is clearly lower than this one, of those found from 13 collinear starts. The list's distances and energies, per Ti, are from rougher runs with fewer k-points, on the structure relaxed from parallel spins. With the full k-points, and relaxed only where that promised a gain, the best other state lies 0.2 meV per Ti lower. That is so slight that parallel spins are shown by convention. The gap depends on the order: in r²SCAN+U+rVV10 and on the same k-points, another state, with opposed spins and no net moment, has a gap that is 0.15 eV wider. In the rougher runs, an opposed order at +0.2 meV per Ti has a gap in r²SCAN+U+rVV10 that is 0.29 eV wider than parallel spins'. The list leaves out further states, from +0.1 up.", "The electrons with a U may settle in several states, and this is the lowest that a search found in this cell. The orbitals with a U have less symmetry than the starting structure, and the atoms were free to follow. A run that starts from free atoms' orbitals, with high parallel spins, ends instead in a metal. That lies 34 meV per atom above the lowest state that a search of the orbitals finds, with both on a starting guess that a learned potential had relaxed and DFT hadn't."]}}